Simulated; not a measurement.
{"formula": "BaPtRhO6", "space_group": "P312", "property": "effective masses", "method": {"name": "r²SCAN without spin–orbit coupling or phonons, as the bare bands' conductivity masses, averaged over each edge's carriers at 300 K", "program": "The DFT code and BoltzTraP2 26.3.1", "known_error": "Our tests don't cover masses that fail their checks, or that are from a gap under 0.1 eV."}, "notes": ["Carrier masses, by BoltzTraP2 on the DFT code's bands in r²SCAN without spin–orbit coupling, whose gap is 0.05 eV. They are averaged over the carriers in all of a band edge's valleys at 300 K, with one relaxation time. The figures in these notes are only a guide, and aren't given as values.", "Values are capped at 50 mₑ. A heavier mass is only rough, and the interpolation's noise can make it far too light.", "The remaining notes are on the crystal's structure and ground state.", "The ground state's two gaps alone don't show whether spin–orbit coupling has inverted the bands.", "The magnetic orders were compared without spin–orbit coupling, which is strong on Rh, and can change which is lowest.", "r²SCAN can choose the wrong magnetic order, or give one to a crystal that really has none."], "caution": "Some of these results are doubtful; see the notes after them.", "values": {"electron_mass_mₑ": null, "hole_mass_mₑ": null}, "structure": {"cell": {"a": 5.234, "c": 5.748}, "sites": [["Ba", "1a", 0, 0, 0], ["Pt", "1d", "1/3", "2/3", 0.5], ["Rh", "1f", "2/3", "1/3", 0.5], ["O", "6l", 0.3768, 0.004, 0.3139]], "relaxed_in": "r²SCAN", "starting_structure": "a calculated one from the Alexandria database"}, "ground_state": {"method": "r²SCAN", "program": "dft", "energy_above_hull_meV_per_atom": 53, "magnetic_order": "antiferromagnetic", "kind_of_order_is_decided_in_this_method": false}, "notes_on_the_results": {"notes": ["Electrons: 10.1 mₑ in the ab plane and 620 along c, with a harmonic mean of 15.1. Their density-of-states mass, with all bands and valleys, is 10.1 mₑ. At the edge's own wavevector, the next band of its spin lies 0.26 eV higher. Among the states within 0.1 eV of the edge, that vertical distance falls to about 0.25 eV.", "Holes: 0.86 mₑ in the ab plane and 59 along c, with a harmonic mean of 1.28. Their density-of-states mass, with all bands and valleys, is 3.22 mₑ. At the edge's own wavevector, the next band of its spin lies 0.29 eV lower. Among the states within 0.1 eV of the edge, that vertical distance falls to about 0.15 eV.", "The magnetic cell is twice as large as the crystal's primitive cell. That folds the bands, so the next band can be the same one, brought from another wavevector.", "With a gap under 0.1 eV the masses are unsure, since a slight error in the levels could close it, or change a light mass greatly.", "The remaining notes are on the crystal's structure and ground state.", "The magnetic order is undecided, since the lowest states are too close to rank with confidence.", "The Rh ions lie on a symmetry axis and, by a rough count from the net moment, may have their d level partly filled, and no run started from a Jahn–Teller distortion that alternates from ion to ion. So r²SCAN could have missed a gap that needs such a distortion, or an order of the orbitals or charges.", "Without a U, the gap in r²SCAN of a compound with moments on an open d shell can be several times too narrow."]}, "run_times": {"this_property": ["r²SCAN single point with band energies, 6 runs (18 atoms, 500 k-points, spin-polarised): from 33 s (bands at 35 k-points) to 2.0 min (bands at 320 k-points) on 16 vCPUs, summing to 6.5 min.", "BoltzTraP2, band interpolation and Boltzmann transport (18 atoms, 12 bands, 297 irreducible k-points): 6 s on 4 vCPUs (Intel Xeon).", "Together these used 1.7 vCPU-hours."]}}